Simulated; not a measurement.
{"formula": "Ti2Pd9Te", "space_group": "P4/mmm", "property": "orbital make-up of the electronic states", "method": {"name": "r²SCAN, with Löwdin's projections of the states", "program": "our DFT code", "known_error": "In our tests on 61 crystals, our DFT code and VASP agreed within 0.05 eV on a centre and 1 point on a share nine times in ten, but another choice of orbitals often changes a share by 10 to 60% of itself, and typically moves a centre by 0.1 eV, or by 0.3 for an early metal's d and 0.7 for a metal's p."}, "notes": ["Our DFT code projects the states on free atoms' orbitals, made orthogonal by Löwdin's method, and our own script averages over energy, so counts and shares are approximate.", "A shell's centre is the mean energy of the middle 80% of its filled states, over all its element's atoms, and its marks are the means around their 10% and 90% points. Its count includes its share of the bonds, so a formally empty shell has one too.", "Energies are from the Fermi level, and states are counted down to −12 eV, or −17 for Ti 3d, Te 5s and Te 5p. A shell may have gaps between its marks, so its centre is a mean and needn't be a level. Weight in a distant band can pull a mark far out, and the centre too.", "Densities of states are of both spins, and are converged to about 5%, except beside narrow peaks and in dips. Those at the Fermi level are averaged over about 0.1 eV, so beside a steep edge they take in its tail.", "The rest of the states lies in shells that aren't named, such as most elements' outer s, or in no orbital, as between the atoms. Most metals' empty p shells aren't projected on, so their neighbours' counts and shares take in part of that weight.", "These states are calculated without spin–orbit coupling, which would split Te 5p."], "structure": {"cell": {"a": 3.935, "c": 12.01}, "sites": [["Ti", "2g", 0, 0, 0.3368], ["Pd", "1c", 0.5, 0.5, 0], ["Pd", "2e", 0, 0.5, 0.5], ["Pd", "2h", 0.5, 0.5, 0.3414], ["Pd", "4i", 0, 0.5, 0.1844], ["Te", "1a", 0, 0, 0]], "relaxed_in": "r²SCAN", "starting_structure": "a calculated one from the Alexandria database"}, "values": {"filled_shells": {"Ti 3d": {"electrons_per_atom": 2.6, "centre_eV": -2.63, "lower_mark_eV": -4.9, "upper_mark_eV": -0.5}, "Pd 4d": {"electrons_per_atom": 9.3, "centre_eV": -3.03, "lower_mark_eV": -4.9, "upper_mark_eV": -1.1}, "Te 5s": {"electrons_per_atom": 1.8, "centre_eV": -12.21, "lower_mark_eV": -13.3, "upper_mark_eV": -4.2}, "Te 5p": {"electrons_per_atom": 4.1, "centre_eV": -4.62, "lower_mark_eV": -6.7, "upper_mark_eV": -0.4}}, "states_at_the_fermi_level_per_eV_per_atom": 0.5, "mean_states_per_eV_per_atom_in_ranges_from_the_fermi_level": {"−1.5 to 0 eV": 0.89, "−0.3 to 0 eV": 0.61, "0 to 0.3 eV": 0.31, "0 to 1.5 eV": 0.88}, "shares_at_the_fermi_level_percent": {"Pd 4d": 46, "Ti 3d": 21, "Te 5p": 20, "the rest": 13}, "states_at_the_fermi_level_per_eV_per_atom_of_its_element": {"Ti 3d": 0.62, "Pd 4d": 0.3, "Te 5s": 0.025, "Te 5p": 1.22}}, "ground_state": {"method": "r²SCAN", "program": "our DFT code", "energy_above_hull_meV_per_atom": 31, "magnetic_order": "none"}, "notes_on_the_results": {"notes": ["Within 1.5 eV of the Fermi level the density of states, per eV and atom and averaged over about 0.1 eV, is highest (2.02) at +1.15 eV. It stays above half of that from +0.88 to +1.48 eV. Within 1.5 eV of the Fermi level it is lowest (0.25) at +0.20 eV."]}, "run_times": {"this_property": ["Our DFT code, r²SCAN single point with density of states (12 atoms, 243 k-points, 1,734-point k-mesh for the density of states): 14 s on 16 vCPUs (AMD EPYC)."]}}